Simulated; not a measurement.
{"formula": "Ca2FeRhO6", "space_group": "P-1", "property": "electric field gradients and quadrupole couplings", "method": {"name": "r²SCAN+U (U = 2.5 eV on Fe)", "program": "dft", "known_error": "In our tests on 74 crystals, none a known magnet or with a U, 83 quadrupole couplings lay typically 10% from the measured ones, but small ones can be far off, and in four salts with nearly degenerate d orbitals Fe's Mössbauer splittings were mostly 1.6 to 3 times too large."}, "notes": ["The gradients are for atoms at rest. Vzz is the tensor's principal value of largest size. A coupling is the size of eQVzz/h, for the isotope's tabulated quadrupole moment Q (Stone, IAEA, INDC(NDS)-0833, 2021). A site's number counts its element's sites in the structure's order.", "The gradients are those of the magnetic state, whose order, uneven filling of the orbitals or slight distortion can give a site a gradient or an asymmetry that the structure's symmetry forbids. Where it makes a site's atoms differ, the largest is given. An NQR line leaves out the hyperfine field of that order, which would split it.", "The remaining notes are on the crystal's structure and ground state.", "The crystal's structure is within 0.1 Å of space group C2/m.", "r²SCAN+U can choose the wrong magnetic order, or give one to a crystal that really has none."], "caution": "Some of these results are doubtful; see the notes after them.", "values": {"sites": {"Ca1": {"Vzz_1e21_V_per_m2": -2.31, "asymmetry": 0.44, "isotope": "43Ca", "quadrupole_coupling_size_MHz": 2.28, "highest_NQR_line_MHz": 0.479}, "Ca2": {"Vzz_1e21_V_per_m2": -2.67, "asymmetry": 0.49, "isotope": "43Ca", "quadrupole_coupling_size_MHz": 2.63, "highest_NQR_line_MHz": 0.551}, "Fe1": {"Vzz_1e21_V_per_m2": -1.09, "asymmetry": 0.14}, "Fe2": {"Vzz_1e21_V_per_m2": 0.68, "asymmetry": 0.97}, "Rh": {"Vzz_1e21_V_per_m2": 2.95, "asymmetry": 0.67}, "O1": {"Vzz_1e21_V_per_m2": 9.52, "asymmetry": 0.13, "Vzz_axis": "towards a neighbouring Rh", "isotope": "17O", "quadrupole_coupling_size_MHz": 5.9, "highest_NQR_line_MHz": 1.76}, "O2": {"Vzz_1e21_V_per_m2": 9.26, "asymmetry": 0.12, "Vzz_axis": "towards a neighbouring Rh", "isotope": "17O", "quadrupole_coupling_size_MHz": 5.73, "highest_NQR_line_MHz": 1.71}, "O3": {"Vzz_1e21_V_per_m2": 9.19, "asymmetry": 0.11, "Vzz_axis": "towards a neighbouring Rh", "isotope": "17O", "quadrupole_coupling_size_MHz": 5.69, "highest_NQR_line_MHz": 1.7}, "O4": {"Vzz_1e21_V_per_m2": 8.88, "asymmetry": 0.17, "Vzz_axis": "towards a neighbouring Rh", "isotope": "17O", "quadrupole_coupling_size_MHz": 5.5, "highest_NQR_line_MHz": 1.64}, "O5": {"Vzz_1e21_V_per_m2": 9.62, "asymmetry": 0.19, "Vzz_axis": "towards a neighbouring Rh", "isotope": "17O", "quadrupole_coupling_size_MHz": 5.96, "highest_NQR_line_MHz": 1.77}, "O6": {"Vzz_1e21_V_per_m2": 9.28, "asymmetry": 0.09, "Vzz_axis": "towards a neighbouring Rh", "isotope": "17O", "quadrupole_coupling_size_MHz": 5.74, "highest_NQR_line_MHz": 1.72}}}, "structure": {"cell": {"a": 5.399, "b": 5.42, "c": 9.364, "alpha": 73.5, "beta": 73.66, "gamma": 60.81}, "sites": [["Ca", "2i", 0.1367, 0.1129, 0.6223], ["Ca", "2i", 0.3582, 0.3921, 0.8727], ["Fe", "1a", 0, 0, 0], ["Fe", "1h", 0.5, 0.5, 0.5], ["Rh", "2i", 0.2526, 0.2489, 0.2485], ["O", "2i", 0.1076, 0.5921, 0.0958], ["O", "2i", 0.143, 0.6511, 0.6496], ["O", "2i", 0.2262, 0.0293, 0.1249], ["O", "2i", 0.2864, 0.4618, 0.3723], ["O", "2i", 0.3431, 0.8536, 0.8446], ["O", "2i", 0.3968, 0.9018, 0.3992]], "relaxed_in": "r²SCAN+U (U = 2.5 eV on Fe)", "starting_structure": "a calculated one from the Alexandria database"}, "ground_state": {"method": "r²SCAN+U", "program": "dft", "energy_above_hull_meV_per_atom": 26, "magnetic_order": "ferrimagnetic"}, "notes_on_the_results": {"notes": ["By Löwdin's projections, O1's p orbital along the axis of Vzz holds 1.53 electrons, and the two across it 1.74 each on average; O5's p orbital along the axis of Vzz holds 1.52 electrons, and the two across it 1.74 each on average; O6's p orbital along the axis of Vzz holds 1.53 electrons, and the two across it 1.74 each on average. These counts move charge from anions to cations, so they compare only between sites with like neighbours, and to about 0.03 electron. In our tests such counts followed large changes of a gradient, but not always those of about 10%.", "At Ca1, Ca2, Fe1, Fe2 and Rh, a coarser mesh of k-points may change the gradient by up to a quarter, or by 0.04 × 10²¹ V/m² where it is small.", "Where the asymmetry is near 1, Vzz's sign and axis say little.", "The remaining notes are on the crystal's structure and ground state.", "The crystal's relaxation began in space group R-3 with 10 atoms in the primitive cell, and didn't keep that symmetry.", "Another structure of this formula, one from Alexandria in space group P2_1/c, lies 19 meV per atom below the crystal.", "The electrons with a U may settle in several states, and this is the lowest that a search found in this cell.", "The crystal comes out as a metal with its U, which suits insulators: a U favours moments, and an order of charges or orbitals that would open a gap can be missed.", "The ground state leaves out spin–orbit coupling, which is strong on Rh, and can change or remove the moments, and with them the order and any gap."]}, "run_times": {"this_property": ["r²SCAN+U single point with electric field gradients, 2 runs (40 atoms, spin-polarised): 3.1 min (128 k-points) and 6.2 min (240 k-points) on 16 vCPUs (AMD EPYC).", "r²SCAN+U single point (40 atoms, 250 k-points, spin-polarised): 3.7 min on 32 vCPUs (AMD EPYC).", "Together these used 4.4 vCPU-hours."]}}